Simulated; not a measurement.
{"material": "amorphous SiO₂/largely crystalline HfO₂ with an oxide layer of 75% Ce and 25% Sr", "family": "dipole layers between amorphous silica and largely crystalline hafnia", "design": {"dopant": "Sr", "codopant": "Ce", "share": 75}, "added_cations_1e14_per_cm2": {"Ce": 5.44, "Sr": 1.81}, "method": "Learned potentials made this structure. NEP89 quenched the two films, and PET-MAD relaxed them, and then, with every mass set to 25 u, melted the middle of the stack at 5000 K, held it at 3200 K for 4.5 ps, cooled it to 1400 K in 9 ps and then to 100 K, and relaxed it. r²SCAN at 500 eV (PAW, Γ point, dipole correction) then relaxed it for up to 12 steps, towards 0.12 eV/Å. Atoms tagged 0 stayed where the potentials put them, and those tagged 2 moved as one body. The undoped stacks' and crystalline oxides' values were calculated beforehand in the DFT code, with the same PAW files. A threshold shift is the vacuum step of a blank, which is the same stack with a layer of HfO₂, less this stack's.", "check_against_measurements": "This method missed its check: for six elements, differences between mean shifts were 0.32 V off, where 0.25 was allowed and predicting no change gives 0.44. That supports a large change's direction, and not its size. The other quantities are unchecked. No measured shift was compared for Ce. Measured with Sr alone, in other stacks: the most negative of five caps of unknown dose (Kirsch et al., Applied Physics Letters, 2008), whose shifts were 0.25 to 0.6 V in size (Sivasubramani et al., VLSI Symposium 2007).", "limits": "There is no silicon channel, gate metal or fixed charge, and the layer was put at the interface by hand. The potentials have no explicit long-range electrostatics. PET-MAD's energies favour large dipoles more than r²SCAN's do, so it probably exaggerates differences between layers. The slab's free faces can set its gap. The melt's height is fixed by an assumed volume for each oxide, which the added thickness mostly repeats.", "note": "This is one small glass. Its step scatters from glass to glass by 0.6 to 1.2 V, depending on the layer, so only the mean of many is a prediction. A state's shares are as the DFT code divides it among the atoms, and another division would give other shares.", "zero_of_the_shifts": "The blank only adds HfO₂ to HfO₂, which should shift nothing, yet its vacuum step lies 0.26 ± 0.05 V from that of the stack with no layer, for an unknown cause. So the zero of these shifts is unsure by about that much, and those from the blank were mostly more negative than the measured ones.", "threshold_shift_of_all_cells_V": {"mean": -0.599, "standard_error": 0.063, "cells": 122, "mean_from_the_stack_with_no_layer": -0.347}, "r2SCAN": {"vacuum_step_hafnia_less_silica_eV": -1.231, "slab_gap_eV": 1.963, "highest_filled_state_shares": {"O": 0.94, "Si": 0.0, "Hf": 0.04, "Sr": 0.0, "Ce": 0.01}, "lowest_empty_state_shares": {"O": 0.03, "Si": 0.0, "Hf": 0.0, "Sr": 0.0, "Ce": 0.97}, "threshold_shift_V": -0.269, "largest_force_left_eV_per_angstrom": 0.129, "dopants": {"Ce": {"effective_coordination_number": 5.36, "oxygen_bond_angstrom": 2.247, "share_of_its_oxygens_on_Si": 0.33, "share_of_its_oxygens_on_Hf": 0.57}, "Sr": {"effective_coordination_number": 5.46, "oxygen_bond_angstrom": 2.62, "share_of_its_oxygens_on_Si": 0.5, "share_of_its_oxygens_on_Hf": 0.67}}, "Si_O_Si_bridges": 42, "oxygens_on_one_Si": 12, "O_O_bonds": 0}, "structure_from_the_learned_potentials": {"cell_angstrom": [10.5, 10.5, 29.0], "elements": "O Si O O O O Si O O O Si O O O Si O O Si O Si O Si O O O Si O Si Si O Si Si O O O O Si O O O O O Si O O O O O Si Si Si Si O O O O O O O O Si O O Si Si Si O O Si O Si O O Hf O Hf Hf Hf Hf O Hf O Hf Hf O O Hf O Hf O Hf O Hf O O Hf O O O Hf O Hf O O O O O O O O O O Hf O O O O O O O O O O O Hf Hf Hf O Hf O O Hf O O O O Hf O Hf O Hf O O O O O Sr O O Ce Ce O Sr O Ce O Ce O O O Ce O O O O Ce", "tags": "0101000010011010010001010111010000100011110111101101010110111110100100111122112212211212121122221111122122211221212221111222122111121211122221211111111111111111111111", "positions_angstrom": [[2.121, 7.28, 5.018], [6.534, 9.277, 9.578], [10.264, 1.556, 7.754], [5.241, 9.264, 15.974], [2.691, 8.242, 7.508], [8.355, 8.876, 6.573], [4.831, 10.38, 5.902], [0.05, 10.174, 5.793], [7.803, 2.813, 10.066], [6.27, 8.581, 8.141], [0.687, 0.964, 6.53], [2.826, 8.871, 11.223], [1.201, 2.591, 9.885], [10.127, 7.461, 5.39], [1.373, 8.13, 11.166], [0.096, 8.623, 7.805], [5.405, 4.219, 6.168], [5.098, 5.478, 10.06], [1.073, 3.748, 7.358], [0.381, 2.865, 8.513], [3.674, 9.359, 5.324], [8.834, 4.059, 10.157], [3.021, 3.514, 5.495], [8.874, 0.716, 11.402], [0.8, 4.905, 5.035], [6.626, 9.089, 16.741], [6.144, 6.546, 10.819], [6.056, 3.42, 12.199], [0.868, 6.426, 5.602], [5.066, 3.476, 13.488], [1.425, 3.586, 5.783], [3.498, 0.993, 8.125], [4.831, 1.484, 5.428], [4.603, 10.494, 7.495], [6.998, 0.339, 9.652], [6.742, 6.724, 6.411], [9.913, 8.779, 6.343], [4.023, 2.496, 7.727], [3.304, 0.613, 9.666], [1.796, 3.97, 12.178], [1.351, 6.876, 12.208], [8.476, 6.997, 12.237], [6.857, 8.356, 6.655], [3.768, 6.081, 10.71], [3.038, 5.603, 13.766], [9.686, 3.887, 8.824], [8.338, 5.588, 10.052], [1.055, 6.288, 7.221], [1.603, 5.446, 13.026], [7.736, 6.887, 10.828], [1.317, 7.613, 8.111], [10.172, 0.175, 12.208], [0.813, 2.128, 5.38], [0.326, 9.349, 11.495], [2.126, 0.716, 7.272], [5.747, 8.977, 13.039], [6.051, 1.449, 15.574], [6.137, 9.443, 5.659], [5.456, 4.036, 10.783], [1.236, 7.456, 9.706], [3.812, 10.15, 10.873], [9.858, 3.763, 11.401], [6.938, 7.54, 16.99], [5.452, 5.758, 6.782], [7.537, 1.383, 10.77], [3.242, 7.932, 5.99], [4.287, 6.706, 6.175], [5.122, 9.286, 10.39], [4.372, 2.923, 6.184], [5.309, 5.519, 8.388], [0.772, 2.96, 11.423], [7.759, 8.381, 10.187], [4.316, 4.232, 20.227], [5.278, 4.87, 15.051], [2.59, 3.393, 21.96], [4.341, 4.807, 22.446], [4.119, 5.734, 18.172], [9.534, 3.266, 19.752], [4.34, 10.054, 22.46], [6.095, 5.919, 22.166], [6.036, 8.539, 19.917], [9.589, 3.389, 21.964], [0.84, 4.804, 22.446], [2.593, 8.625, 19.77], [2.399, 4.643, 18.337], [2.59, 0.667, 22.164], [9.63, 8.552, 19.795], [4.339, 8.68, 23.932], [7.772, 0.737, 18.883], [7.836, 3.432, 23.919], [9.605, 9.118, 15.331], [4.127, 3.552, 16.206], [9.591, 2.138, 23.548], [2.59, 8.641, 21.976], [4.337, 3.435, 23.917], [0.841, 10.053, 22.46], [9.436, 10.025, 18.422], [7.248, 4.635, 15.597], [8.999, 2.104, 18.067], [0.82, 5.98, 18.76], [6.375, 9.746, 18.241], [7.842, 4.805, 22.45], [0.84, 6.239, 23.977], [7.809, 9.846, 20.403], [4.341, 0.996, 23.976], [6.087, 3.395, 21.962], [6.088, 8.642, 21.976], [9.84, 7.28, 18.142], [7.841, 2.106, 20.322], [0.841, 0.995, 23.978], [0.843, 3.433, 23.917], [6.07, 1.983, 18.436], [2.591, 7.386, 23.556], [0.782, 4.587, 20.335], [7.846, 6.239, 23.98], [9.59, 0.662, 22.169], [6.092, 0.667, 22.166], [2.416, 7.172, 18.111], [7.463, 4.141, 12.614], [3.12, 1.958, 18.454], [0.924, 9.802, 20.23], [9.592, 5.917, 22.162], [9.588, 8.638, 21.975], [4.34, 6.24, 23.976], [6.23, 3.474, 19.829], [7.839, 10.052, 22.462], [6.091, 2.143, 23.547], [0.865, 7.324, 20.201], [2.442, 3.238, 19.797], [0.726, 2.125, 19.673], [0.497, 1.741, 16.175], [2.591, 2.143, 23.546], [4.339, 9.676, 20.384], [2.589, 5.919, 22.161], [4.368, 6.289, 16.319], [2.732, 9.742, 18.091], [4.563, 1.8, 16.927], [7.841, 0.994, 23.982], [9.592, 7.385, 23.556], [0.841, 8.68, 23.932], [6.092, 7.388, 23.557], [0.306, 5.085, 13.929], [7.836, 8.679, 23.933], [7.757, 7.412, 19.705], [9.144, 7.271, 15.105], [6.002, 4.869, 18.312], [8.338, 2.268, 15.736], [9.776, 10.277, 13.721], [3.903, 0.536, 12.194], [3.006, 8.626, 16.177], [5.037, 0.104, 14.032], [7.878, 4.63, 20.213], [2.182, 2.746, 14.622], [0.837, 9.299, 16.189], [4.438, 7.275, 12.615], [7.9, 9.9, 16.094], [0.899, 0.715, 17.845], [4.58, 7.232, 19.465], [0.672, 1.533, 12.262], [3.337, 8.659, 14.168], [8.51, 5.654, 13.854], [9.765, 4.669, 18.228], [3.406, 0.778, 15.608], [5.905, 6.248, 13.748], [6.453, 1.792, 11.941], [7.971, 5.985, 17.968]]}, "structure_after_r2SCAN": {"cell_angstrom": [10.5, 10.5, 29.0], "elements": "O Si O O O O Si O O O Si O O O Si O O Si O Si O Si O O O Si O Si Si O Si Si O O O O Si O O O O O Si O O O O O Si Si Si Si O O O O O O O O Si O O Si Si Si O O Si O Si O O Hf O Hf Hf Hf Hf O Hf O Hf Hf O O Hf O Hf O Hf O Hf O O Hf O O O Hf O Hf O O O O O O O O O O Hf O O O O O O O O O O O Hf Hf Hf O Hf O O Hf O O O O Hf O Hf O Hf O O O O O Sr O O Ce Ce O Sr O Ce O Ce O O O Ce O O O O Ce", "tags": "0101000010011010010001010111010000100011110111101101010110111110100100111122112212211212121122221111122122211221212221111222122111121211122221211111111111111111111111", "positions_angstrom": [[2.121, 7.28, 5.018], [6.56, 9.29, 9.551], [10.264, 1.556, 7.754], [5.402, 8.937, 15.676], [2.691, 8.242, 7.508], [8.355, 8.876, 6.573], [4.831, 10.38, 5.902], [0.05, 10.174, 5.793], [7.909, 2.737, 10.069], [6.27, 8.581, 8.141], [0.687, 0.964, 6.53], [2.865, 8.825, 11.134], [1.169, 2.566, 9.896], [10.127, 7.461, 5.39], [1.393, 8.128, 11.167], [0.096, 8.623, 7.805], [5.405, 4.219, 6.168], [5.111, 5.408, 10.015], [1.073, 3.748, 7.358], [0.381, 2.865, 8.513], [3.674, 9.359, 5.324], [8.846, 4.049, 10.132], [3.021, 3.514, 5.495], [8.876, 0.661, 11.529], [0.8, 4.905, 5.035], [6.786, 8.756, 16.439], [6.141, 6.509, 10.746], [6.076, 3.298, 12.085], [0.868, 6.426, 5.602], [5.018, 3.379, 13.322], [1.425, 3.586, 5.783], [3.498, 0.993, 8.125], [4.831, 1.484, 5.428], [4.603, 10.494, 7.495], [7.139, 0.307, 9.572], [6.742, 6.724, 6.411], [9.913, 8.779, 6.343], [4.023, 2.496, 7.727], [3.288, 0.638, 9.67], [1.851, 3.976, 12.113], [1.324, 6.855, 12.178], [8.541, 6.971, 12.112], [6.857, 8.356, 6.655], [3.771, 5.967, 10.673], [3.04, 5.695, 13.751], [9.704, 3.904, 8.807], [8.282, 5.542, 9.979], [1.055, 6.288, 7.221], [1.644, 5.439, 12.993], [7.731, 6.868, 10.748], [1.317, 7.613, 8.111], [10.206, 0.152, 12.321], [0.813, 2.128, 5.38], [0.393, 9.372, 11.569], [2.126, 0.716, 7.272], [5.998, 8.798, 12.775], [6.387, 1.42, 15.182], [6.137, 9.443, 5.659], [5.515, 3.962, 10.684], [1.211, 7.463, 9.705], [3.801, 10.156, 10.863], [9.878, 3.838, 11.398], [7.214, 7.234, 16.677], [5.452, 5.758, 6.782], [7.613, 1.308, 10.744], [3.242, 7.932, 5.99], [4.287, 6.706, 6.175], [5.15, 9.384, 10.344], [4.372, 2.923, 6.184], [5.309, 5.519, 8.388], [0.766, 2.986, 11.417], [7.764, 8.356, 10.127], [4.669, 3.796, 19.782], [5.697, 4.629, 14.86], [2.956, 2.942, 21.534], [4.707, 4.356, 22.02], [4.442, 5.201, 17.812], [9.888, 2.798, 19.306], [4.706, 9.603, 22.033], [6.461, 5.468, 21.739], [6.367, 8.053, 19.515], [9.955, 2.938, 21.538], [1.206, 4.354, 22.02], [2.954, 8.154, 19.367], [2.687, 4.172, 17.967], [2.956, 0.216, 21.737], [10.016, 8.161, 19.336], [4.705, 8.229, 23.505], [8.114, 0.298, 18.383], [8.202, 2.981, 23.492], [9.832, 8.968, 15.502], [4.538, 3.459, 16.172], [9.957, 1.687, 23.122], [2.956, 8.19, 21.55], [4.703, 2.984, 23.49], [1.207, 9.602, 22.033], [9.797, 9.503, 17.703], [7.662, 4.476, 15.402], [9.332, 1.682, 17.605], [1.14, 5.52, 18.381], [6.572, 9.36, 17.958], [8.208, 4.354, 22.023], [1.206, 5.788, 23.55], [8.284, 9.436, 19.923], [4.707, 0.545, 23.55], [6.453, 2.944, 21.536], [6.454, 8.191, 21.55], [10.211, 6.863, 17.725], [8.223, 1.646, 19.868], [1.207, 0.544, 23.551], [1.209, 2.982, 23.49], [6.418, 1.551, 18.087], [2.957, 6.935, 23.129], [1.114, 4.128, 19.935], [8.212, 5.788, 23.553], [9.956, 0.211, 21.742], [6.458, 0.216, 21.739], [2.759, 6.675, 17.746], [7.466, 3.966, 12.587], [3.504, 1.507, 18.117], [1.261, 9.364, 19.761], [9.958, 5.466, 21.735], [9.954, 8.187, 21.548], [4.706, 5.789, 23.549], [6.619, 3.045, 19.44], [8.205, 9.601, 22.035], [6.457, 1.692, 23.12], [1.194, 6.876, 19.812], [2.771, 2.792, 19.425], [1.086, 1.677, 19.212], [0.985, 1.502, 15.805], [2.957, 1.692, 23.119], [4.68, 9.209, 19.981], [2.955, 5.468, 21.734], [4.736, 6.026, 16.045], [3.119, 9.235, 17.677], [4.961, 1.609, 16.612], [8.207, 0.543, 23.555], [9.958, 6.934, 23.129], [1.207, 8.229, 23.505], [6.458, 6.937, 23.131], [0.363, 5.015, 13.884], [8.202, 8.228, 23.506], [8.134, 6.984, 19.325], [9.387, 7.218, 14.931], [6.393, 4.463, 17.951], [8.834, 2.013, 15.28], [9.863, 10.293, 13.857], [3.865, 0.504, 12.216], [3.273, 8.002, 15.827], [5.359, -0.099, 13.82], [8.261, 4.188, 19.805], [2.63, 2.347, 14.075], [1.286, 9.011, 15.776], [4.537, 7.152, 12.495], [7.938, 9.76, 15.856], [1.506, 0.362, 17.354], [4.923, 6.751, 19.095], [0.652, 1.577, 12.301], [3.57, 8.562, 13.846], [8.692, 5.602, 13.68], [10.092, 4.243, 17.814], [3.788, 0.645, 15.329], [6.094, 6.095, 13.614], [6.423, 1.669, 11.822], [8.312, 5.602, 17.6]]}, "run_times": ["melt and quench of 2 cells with the learned potential PET-MAD, 64 runs (166 atoms): 2,033 to 5,588 s each on 4 vCPUs (AMD EPYC, Intel Xeon).", "r²SCAN relaxation, 128 runs (166 atoms): 487 to 14,001 s each on 16 vCPUs (AMD EPYC, Intel Xeon).", "HSE06 single point, 4 runs (166 atoms): 531 to 1,068 s each on 16 vCPUs (AMD EPYC, Intel Xeon)."]}